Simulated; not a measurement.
{"series": "A free film of a compound in the phase rutile (P4₂/mnm) with (101) faces, 6 layers of cations thick, in a 2×1 cell, at its crystal's own lattice, with 2 × (O replaced by 2 F) on each face of the cell", "what_changes": "the compound", "about": "These values are gathered from the members' own records, and the series may have further members that aren't given here. A pair of members is compared in the methods that have both. The methods disagree on it if two put it in opposite orders, each by more than any stated margin, and it's otherwise too close to tell if one is within that margin. Signs are counted likewise. A percentage is null where the mean size is within the margin. Agreement between methods doesn't show that they're right.", "quantities": [{"quantity": "the mean surface energy of its two faces, against free HF and H2O at 0 K, in J/m²", "methods_and_checks": ["Single points, in VASP unless another code is named, on r²SCAN+rVV10 structures that the learned potential PET-MAD searched, at 0 K with static nuclei. One-shot HSE06 is HSE06's energy and levels on r²SCAN+rVV10's orbitals, without self-consistency. It hasn't been checked against measurements. A search with twice the effort, from another seed, found a lower form, by over 0.02 J/m², in 3 of 34 films with an ending or moved ions that keep their phase. The largest gain was 0.09 J/m², or 8% of their mean surface energy. The records give the forms so found, but a film with no such start may have missed as much."], "members": [{"member": "TiO2", "r²SCAN+rVV10": 0.096, "r²SCAN": -0.085, "PBEsol": -0.054, "LDA": 0.025, "one-shot HSE06": -0.1}, {"member": "GeO2", "note": "It was cut through a plane of cations, which left at least one face grooved or stepped, with its outer plane only partly filled. Its layers here are equal groups of cations in order of their heights as cut, and one may span two planes. It lies on another cut of the crystal than the one that breaks the fewest bonds, on which it ended higher or left its phase. Like films may lie on either cut, and a difference between them can be mainly due to that. The bare film that its change counts from lies on another cut of the crystal, so that change includes rearranging the film from one cut to the other.", "r²SCAN+rVV10": 0.728, "r²SCAN": 0.505, "PBEsol": 0.48, "LDA": 0.606, "one-shot HSE06": 0.408}], "agreement": {"margin": 0.02, "all methods": {"on_each_member's_sign": {"agree": 1, "disagree": 1}, "on_each_pair's_order": {"agree": 1, "disagree": 0}}, "r²SCAN against r²SCAN+rVV10": {"on_each_member's_sign": {"agree": 1, "disagree": 1}, "on_each_pair's_order": {"agree": 1, "disagree": 0}, "mean_difference": -0.202, "mean_absolute_difference_as_percent_of_the_mean_size": 49.0, "mean_absolute_difference_in_changes_between_members_as_percent_of_their_mean_size": 6.6}, "PBEsol against r²SCAN+rVV10": {"on_each_member's_sign": {"agree": 1, "disagree": 1}, "on_each_pair's_order": {"agree": 1, "disagree": 0}, "mean_difference": -0.199, "mean_absolute_difference_as_percent_of_the_mean_size": 48.3, "mean_absolute_difference_in_changes_between_members_as_percent_of_their_mean_size": 15.5}, "LDA against r²SCAN+rVV10": {"on_each_member's_sign": {"agree": 2, "disagree": 0}, "on_each_pair's_order": {"agree": 1, "disagree": 0}, "mean_difference": -0.0965, "mean_absolute_difference_as_percent_of_the_mean_size": 23.4, "mean_absolute_difference_in_changes_between_members_as_percent_of_their_mean_size": 8.1}, "one-shot HSE06 against r²SCAN+rVV10": {"on_each_member's_sign": {"agree": 1, "disagree": 1}, "on_each_pair's_order": {"agree": 1, "disagree": 0}, "mean_difference": -0.258, "mean_absolute_difference_as_percent_of_the_mean_size": 62.6, "mean_absolute_difference_in_changes_between_members_as_percent_of_their_mean_size": 19.6}}}, {"quantity": "the film's energy over the compound's usual crystal, against free HF and H2O at 0 K, in meV per cation", "methods_and_checks": ["Single points, in VASP unless another code is named, on r²SCAN+rVV10 structures that the learned potential PET-MAD searched, at 0 K with static nuclei. One-shot HSE06 is HSE06's energy and levels on r²SCAN+rVV10's orbitals, without self-consistency. It hasn't been checked against measurements. A search with twice the effort, from another seed, found a lower form, by over 0.02 J/m², in 3 of 34 films with an ending or moved ions that keep their phase. The largest gain was 0.09 J/m², or 8% of their mean surface energy. The records give the forms so found, but a film with no such start may have missed as much."], "members": [{"member": "TiO2", "r²SCAN+rVV10": 24.9, "r²SCAN": -22.2, "PBEsol": -13.9, "LDA": 6.4, "one-shot HSE06": -26.0}, {"member": "GeO2", "note": "It was cut through a plane of cations, which left at least one face grooved or stepped, with its outer plane only partly filled. Its layers here are equal groups of cations in order of their heights as cut, and one may span two planes. It lies on another cut of the crystal than the one that breaks the fewest bonds, on which it ended higher or left its phase. Like films may lie on either cut, and a difference between them can be mainly due to that. The bare film that its change counts from lies on another cut of the crystal, so that change includes rearranging the film from one cut to the other.", "r²SCAN+rVV10": 175.5, "r²SCAN": 121.6, "PBEsol": 115.6, "LDA": 146.0, "one-shot HSE06": 98.4}], "agreement": {"margin": 3.0, "all methods": {"on_each_member's_sign": {"agree": 1, "disagree": 1}, "on_each_pair's_order": {"agree": 1, "disagree": 0}}, "r²SCAN against r²SCAN+rVV10": {"on_each_member's_sign": {"agree": 1, "disagree": 1}, "on_each_pair's_order": {"agree": 1, "disagree": 0}, "mean_difference": -50.5, "mean_absolute_difference_as_percent_of_the_mean_size": 50.4, "mean_absolute_difference_in_changes_between_members_as_percent_of_their_mean_size": 4.5}, "PBEsol against r²SCAN+rVV10": {"on_each_member's_sign": {"agree": 1, "disagree": 1}, "on_each_pair's_order": {"agree": 1, "disagree": 0}, "mean_difference": -49.4, "mean_absolute_difference_as_percent_of_the_mean_size": 49.3, "mean_absolute_difference_in_changes_between_members_as_percent_of_their_mean_size": 14.0}, "LDA against r²SCAN+rVV10": {"on_each_member's_sign": {"agree": 2, "disagree": 0}, "on_each_pair's_order": {"agree": 1, "disagree": 0}, "mean_difference": -24.0, "mean_absolute_difference_as_percent_of_the_mean_size": 24.0, "mean_absolute_difference_in_changes_between_members_as_percent_of_their_mean_size": 7.3}, "one-shot HSE06 against r²SCAN+rVV10": {"on_each_member's_sign": {"agree": 1, "disagree": 1}, "on_each_pair's_order": {"agree": 1, "disagree": 0}, "mean_difference": -64.0, "mean_absolute_difference_as_percent_of_the_mean_size": 63.9, "mean_absolute_difference_in_changes_between_members_as_percent_of_their_mean_size": 17.4}}}, {"quantity": "the film's gap, in eV", "methods_and_checks": ["Single points, in VASP unless another code is named, on r²SCAN+rVV10 structures that the learned potential PET-MAD searched, at 0 K with static nuclei. One-shot HSE06 is HSE06's energy and levels on r²SCAN+rVV10's orbitals, without self-consistency. The crystals' ionisation energies in HSE06, one-shot or self-consistent, against 9 from photoemission on oxides and GaN: 7% off on average (our mark is 10%), and 3 are too large in size; the changes between them are 71% off (mark 50%), and 24 of 27 go the right way. This missed our marks. A search with twice the effort, from another seed, found a lower form, by over 0.02 J/m², in 3 of 34 films with an ending or moved ions that keep their phase. The largest gain was 0.09 J/m², or 8% of their mean surface energy. The records give the forms so found, but a film with no such start may have missed as much. One-shot gaps are wider than self-consistent ones by 10% in TiO2, 32% in CeO2, and within 5% of them in our other compounds that had both."], "members": [{"member": "TiO2", "r²SCAN+rVV10": 2.43, "one-shot HSE06": 4.03}, {"member": "GeO2", "note": "It was cut through a plane of cations, which left at least one face grooved or stepped, with its outer plane only partly filled. Its layers here are equal groups of cations in order of their heights as cut, and one may span two planes. It lies on another cut of the crystal than the one that breaks the fewest bonds, on which it ended higher or left its phase. Like films may lie on either cut, and a difference between them can be mainly due to that. The bare film that its change counts from lies on another cut of the crystal, so that change includes rearranging the film from one cut to the other.", "r²SCAN+rVV10": 2.95, "one-shot HSE06": 4.17}], "agreement": {"margin": 0.05, "one-shot HSE06 against r²SCAN+rVV10": {"on_each_member's_sign": {"agree": 2, "disagree": 0}, "on_each_pair's_order": {"agree": 1, "disagree": 0}, "mean_difference": 1.41, "mean_absolute_difference_as_percent_of_the_mean_size": 52.4, "mean_absolute_difference_in_changes_between_members_as_percent_of_their_mean_size": 73.1}}}, {"quantity": "the crystal's ionisation energy through the film's faces, as their mean, in eV", "methods_and_checks": ["Single points, in VASP unless another code is named, on r²SCAN+rVV10 structures that the learned potential PET-MAD searched, at 0 K with static nuclei. One-shot HSE06 is HSE06's energy and levels on r²SCAN+rVV10's orbitals, without self-consistency. The crystals' ionisation energies in HSE06, one-shot or self-consistent, against 9 from photoemission on oxides and GaN: 7% off on average (our mark is 10%), and 3 are too large in size; the changes between them are 71% off (mark 50%), and 24 of 27 go the right way. This missed our marks. A search with twice the effort, from another seed, found a lower form, by over 0.02 J/m², in 3 of 34 films with an ending or moved ions that keep their phase. The largest gain was 0.09 J/m², or 8% of their mean surface energy. The records give the forms so found, but a film with no such start may have missed as much. One-shot gaps are wider than self-consistent ones by 10% in TiO2, 32% in CeO2, and within 5% of them in our other compounds that had both."], "members": [{"member": "TiO2", "r²SCAN+rVV10": 8.18, "one-shot HSE06": 8.87}, {"member": "GeO2", "note": "It was cut through a plane of cations, which left at least one face grooved or stepped, with its outer plane only partly filled. Its layers here are equal groups of cations in order of their heights as cut, and one may span two planes. It lies on another cut of the crystal than the one that breaks the fewest bonds, on which it ended higher or left its phase. Like films may lie on either cut, and a difference between them can be mainly due to that. The bare film that its change counts from lies on another cut of the crystal, so that change includes rearranging the film from one cut to the other.", "r²SCAN+rVV10": 8.57, "one-shot HSE06": 9.47}], "agreement": {"margin": 0.05, "one-shot HSE06 against r²SCAN+rVV10": {"on_each_member's_sign": {"agree": 2, "disagree": 0}, "on_each_pair's_order": {"agree": 1, "disagree": 0}, "mean_difference": 0.795, "mean_absolute_difference_as_percent_of_the_mean_size": 9.5, "mean_absolute_difference_in_changes_between_members_as_percent_of_their_mean_size": 53.8}}}, {"quantity": "the energy of the change from the bare film, against free HF and H2O at 0 K, in eV for each (O replaced by 2 F)", "methods_and_checks": ["Single points, in VASP unless another code is named, on r²SCAN+rVV10 structures that the learned potential PET-MAD searched, at 0 K with static nuclei. One-shot HSE06 is HSE06's energy and levels on r²SCAN+rVV10's orbitals, without self-consistency. It hasn't been checked against measurements. A search with twice the effort, from another seed, found a lower form, by over 0.02 J/m², in 3 of 34 films with an ending or moved ions that keep their phase. The largest gain was 0.09 J/m², or 8% of their mean surface energy. The records give the forms so found, but a film with no such start may have missed as much."], "members": [{"member": "TiO2", "r²SCAN+rVV10": -2.132, "r²SCAN": -2.065, "PBEsol": -1.844, "LDA": -2.089, "one-shot HSE06": -1.878}, {"member": "GeO2", "note": "It was cut through a plane of cations, which left at least one face grooved or stepped, with its outer plane only partly filled. Its layers here are equal groups of cations in order of their heights as cut, and one may span two planes. It lies on another cut of the crystal than the one that breaks the fewest bonds, on which it ended higher or left its phase. Like films may lie on either cut, and a difference between them can be mainly due to that. The bare film that its change counts from lies on another cut of the crystal, so that change includes rearranging the film from one cut to the other.", "r²SCAN+rVV10": -1.932, "r²SCAN": -1.86, "PBEsol": -1.63, "LDA": -1.934, "one-shot HSE06": -1.726}], "agreement": {"margin": 0.03, "all methods": {"on_each_member's_sign": {"agree": 2, "disagree": 0}, "on_each_pair's_order": {"agree": 1, "disagree": 0}}, "r²SCAN against r²SCAN+rVV10": {"on_each_member's_sign": {"agree": 2, "disagree": 0}, "on_each_pair's_order": {"agree": 1, "disagree": 0}, "mean_difference": 0.0695, "mean_absolute_difference_as_percent_of_the_mean_size": 3.4, "mean_absolute_difference_in_changes_between_members_as_percent_of_their_mean_size": 2.5}, "PBEsol against r²SCAN+rVV10": {"on_each_member's_sign": {"agree": 2, "disagree": 0}, "on_each_pair's_order": {"agree": 1, "disagree": 0}, "mean_difference": 0.295, "mean_absolute_difference_as_percent_of_the_mean_size": 14.5, "mean_absolute_difference_in_changes_between_members_as_percent_of_their_mean_size": 7.0}, "LDA against r²SCAN+rVV10": {"on_each_member's_sign": {"agree": 2, "disagree": 0}, "on_each_pair's_order": {"agree": 1, "disagree": 0}, "mean_difference": 0.0205, "mean_absolute_difference_as_percent_of_the_mean_size": 1.1, "mean_absolute_difference_in_changes_between_members_as_percent_of_their_mean_size": 22.5}, "one-shot HSE06 against r²SCAN+rVV10": {"on_each_member's_sign": {"agree": 2, "disagree": 0}, "on_each_pair's_order": {"agree": 1, "disagree": 0}, "mean_difference": 0.23, "mean_absolute_difference_as_percent_of_the_mean_size": 11.3, "mean_absolute_difference_in_changes_between_members_as_percent_of_their_mean_size": 24.0}}}, {"quantity": "the mean surface stress, in N/m", "methods_and_checks": ["Single points, in VASP unless another code is named, on r²SCAN+rVV10 structures that the learned potential PET-MAD searched, at 0 K with static nuclei. One-shot HSE06 is HSE06's energy and levels on r²SCAN+rVV10's orbitals, without self-consistency. It hasn't been checked against measurements. A search with twice the effort, from another seed, found a lower form, by over 0.02 J/m², in 3 of 34 films with an ending or moved ions that keep their phase. The largest gain was 0.09 J/m², or 8% of their mean surface energy. The records give the forms so found, but a film with no such start may have missed as much."], "members": [{"member": "TiO2", "r²SCAN+rVV10": -0.02}, {"member": "GeO2", "note": "It was cut through a plane of cations, which left at least one face grooved or stepped, with its outer plane only partly filled. Its layers here are equal groups of cations in order of their heights as cut, and one may span two planes. It lies on another cut of the crystal than the one that breaks the fewest bonds, on which it ended higher or left its phase. Like films may lie on either cut, and a difference between them can be mainly due to that. The bare film that its change counts from lies on another cut of the crystal, so that change includes rearranging the film from one cut to the other.", "r²SCAN+rVV10": -2.69}]}]}